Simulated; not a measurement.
{"formula": "YGaO3", "space_group": "Pnma", "property": "elastic stiffness", "method": {"name": "r²SCAN, from the stresses under strains of about 1% with the atoms relaxed, at 0 K", "program": "dft", "known_error": "In our tests of r²SCAN on semiconductors and insulators without moments, the bulk modulus was typically 6% from the measured one (167 crystals), and the shear modulus 4%, mostly too high (57)."}, "notes": ["The constants are the independent ones, in Voigt's notation, with x along a and y in the plane of a and b.", "The first three moduli are a polycrystal's, as Hill's means of Reuss's and Voigt's bounds, and they give the sound speeds and the Debye temperature. The hydrostatic bulk modulus is a single crystal's, in the limit of zero pressure. The minimum conductivity is Cahill's estimate of what vibrations alone would carry in the same solid fully disordered, at high temperature, and isn't the crystal's.", "An elastically stable crystal can still have unstable vibrations.", "The remaining notes are on the crystal's structure and ground state.", "The gap in r²SCAN is typically 20 to 30% too narrow, by our tests."], "values": {"bulk_modulus_GPa": 200, "shear_modulus_GPa": 94.3, "young_modulus_GPa": 244, "poisson_ratio": 0.3, "elastically_stable": true, "elastic_constants_GPa": {"C11": 315, "C12": 152, "C13": 143, "C22": 298, "C23": 140, "C33": 322, "C44": 99.3, "C55": 82.5, "C66": 131}, "density_g_per_cm3": 6.25, "hydrostatic_bulk_modulus_GPa": 200, "bulk_modulus_bounds_GPa": [200, 201], "shear_modulus_bounds_GPa": [92.6, 95.9], "universal_anisotropy_index": 0.18, "bulk_over_shear_modulus": 2.13, "young_moduli_along_x_y_z_GPa": [217, 205, 235], "linear_compressibilities_along_x_y_z_per_TPa": [1.57, 1.79, 1.62], "longitudinal_sound_speed_km_per_s": 7.22, "transverse_sound_speed_km_per_s": 3.88, "mean_sound_speed_km_per_s": 4.34, "debye_temperature_K": 581, "minimum_lattice_thermal_conductivity_W_per_m_K": 1.7}, "structure": {"cell": {"a": 5.535, "b": 7.547, "c": 5.256}, "sites": [["Y", "4c", 0.0671, 0.25, 0.4821], ["Ga", "4a", 0, 0, 0], ["O", "4c", 0.4651, 0.25, 0.6057], ["O", "8d", 0.197, 0.5543, 0.6952]], "relaxed_in": "r²SCAN", "starting_structure": "a calculated one from the Materials Cloud three-dimensional crystals database, as copied in the data set Massive Atomic Diversity"}, "ground_state": {"method": "r²SCAN", "program": "dft", "energy_above_hull_meV_per_atom": 31, "magnetic_order": "none"}, "run_times": {"this_property": ["r²SCAN relaxation in a fixed cell for the elastic constants, 6 runs (20 atoms, 90 k-points): from 13 s (4 steps) to 36 s (5 steps) on 16 vCPUs, summing to 2.4 min."]}}